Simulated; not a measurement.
{"formula": "GdAs", "space_group": "Fm-3m", "property": "the band gap in the modified Becke–Johnson potential, a semilocal stand-in for a hybrid", "method": {"name": "the mBJ potential, starting from the crystal as relaxed in r²SCAN+rVV10", "program": "VASP 6.6.1", "run_in": "mBJ", "in_general": "Tran and Blaha's potential (2009) is made for gaps. It is self-consistent on the ground state's structure and magnetic order, without spin–orbit coupling. In our tests against measured gaps, it erred by 0.2 eV without bias for 29 common s–p semiconductors, where r²SCAN was 0.55 too low. mBJ averaged 0.7 too low for wide-gap insulators, 0.4 for empty d shells and 1.3 for copper(I). Open d shells can be far off. VASP gives the potential and its levels, and our own scripts find the band edges.", "caveats": ["In an insulator, potentials of this kind put the f levels of Gd too near the Fermi level. So a real gap that involves them usually comes out too small, and is often missing where the shell holds electrons. With a partly filled shell mBJ's gap can also depend on the program. In our four tests, VASP and an all-electron code differed by 0.2 eV with Gd, and by 0.6 to 1.2 with Eu or Np, in both directions.", "The authors of mBJ fitted its two parameters to the measured band gaps of 23 solids, and this crystal may have been among them."]}, "notes": ["In an insulator, potentials of this kind put the f levels of Gd too near the Fermi level. So a real gap that involves them usually comes out too small, and is often missing where the shell holds electrons. With a partly filled shell mBJ's gap can also depend on the program. In our four tests, VASP and an all-electron code differed by 0.2 eV with Gd, and by 0.6 to 1.2 with Eu or Np, in both directions."], "values": {"band_gap_in_mBJ_in_eV": 0.12, "excess_of_the_least_direct_gap_over_the_band_gap_in_mBJ_in_eV": 0.59}, "structure": {"cell": {"a": 5.862}, "sites": [["Gd", "4a", 0, 0, 0], ["As", "4b", 0.5, 0.5, 0.5]], "relaxed_in": "r²SCAN+rVV10", "starting_structure": "a measured one from the Crystallography Open Database"}, "notes_on_the_results": {"notes": ["Band gap in mBJ, by VASP, on the structure and in the magnetic order that r²SCAN+rVV10 gave: 0.12 eV, indirect. The least direct gap is 0.71 eV. That is in the zone of the magnetic cell, which is twice as large as the crystal's primitive cell and folds its bands.", "The potential's strength c, which follows from the cell's mean of |∇ρ|/ρ, is 1.20. Becke and Johnson's own potential has c = 1.", "Band gap in r²SCAN+rVV10 itself, by our DFT code in the ground state: none, as the valence and conduction bands overlap, by at least 0.48 eV.", "Moments within atomic spheres in mBJ: Gd 6.84 μB (r²SCAN+rVV10 has 7.03)."]}, "run_times": {"this_calculation": ["VASP, mBJ ground state and band-edge search, including its r²SCAN start (4 atoms, 256 k-points, spin-polarised): 2.1 min on 16 vCPUs (Intel Xeon)."]}}